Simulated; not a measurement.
{"formula": "Na2YVF8", "space_group": "Cmmm", "property": "relaxed structure and formation energy", "method": {"name": "r²SCAN+U (U = 1 eV on V)", "program": "dft", "known_error": "On oxides and halides with a U in our tests, it missed measured formation enthalpies by 0.03 eV per atom and volumes by 1% on average. Its competing phases and elements may have used any of our builds. Put on one zero, their energies agreed within 0.13 meV per atom in nine of ten, but about one magnetic run in fifty ended in another state."}, "notes": ["A learned potential took the relaxation's first steps, and DFT finished it. No distortion of lower symmetry was looked for, except any that an order of spins or orbitals brings, so the crystal may be unstable against one.", "The hull is built from a list of measured and predicted phases of these elements, in the same method. Most of those were relaxed by a learned potential and then loosely by DFT, which in a few left the potential's cell as it was.", "The energies of the metals with a U, and of O₂, F₂ and Cl₂, each have a shift that is fitted to measured formation enthalpies.", "In our tests on fluorides of Cr and Co, the method favoured the metal's higher valence by about 0.2 eV per metal atom, which bears on the energy above the hull.", "A label such as F1 counts that element's sites, in the structure's order.", "The formation energy is relative to bcc Na, hcp Y (ferromagnetic in r²SCAN, unlike the real metal; the moments lower that metal by about 40 meV per Y atom), V's fitted energy and F₂'s fitted energy.", "Our list of phases has no other structure of this formula, so none was compared.", "In our tests on five chlorides and bromides, the gap in r²SCAN with a U was up to 1.5 eV too narrow. We have tested no fluoride, whose gap may be several eV too narrow.", "r²SCAN+U can choose the wrong magnetic order, or give one to a crystal that really has none."], "caution": "Some of these results are doubtful; see the notes after them.", "structure": {"cell": {"a": 7.041, "b": 7.147, "c": 6.682}, "sites": [["Na", "4k", 0, 0, 0.2625], ["Y", "2b", 0.5, 0, 0], ["V", "2c", 0.5, 0, 0.5], ["F", "4g", 0.1994, 0, 0], ["F", "4h", 0.232, 0, 0.5], ["F", "8n", 0, 0.3194, 0.2721]], "relaxed_in": "r²SCAN+U (U = 1 eV on V)", "before_relaxation": {"source": "a calculated one from the Alexandria database", "space_group": "Cmmm", "cell": {"a": 7.172, "b": 7.345, "c": 6.769}, "sites": [["Na", "4k", 0, 0, 0.261], ["Y", "2b", 0.5, 0, 0], ["V", "2c", 0.5, 0, 0.5], ["F", "4g", 0.2018, 0, 0], ["F", "4h", 0.2318, 0, 0.5], ["F", "8n", 0, 0.3209, 0.2705]]}}, "values": {"formation_energy_eV_per_atom": -3.527, "energy_above_hull_meV_per_atom": 73, "band_gap_eV": 1.81, "gap_is_direct": false, "least_direct_gap_eV": 1.84, "density_g_per_cm3": 3.34, "volume_Å3_per_atom": 14.01, "magnetic_order": "ferromagnetic", "kind_of_order_is_decided_in_this_method": false, "net_moment_μB_per_formula_unit": 2.0, "dimensions_of_bonding": 3, "is_polar": false, "nearest_neighbours_Å": {"V–F": 1.89, "Y–F": 2.12, "Na–F": 2.25}, "neighbours": {"Na": "6 F (2 at 2.25 and 4 at 2.28 Å) [NaF₆ octahedron, angles 77 to 96°]", "Y": "6 F (2 at 2.12 and 4 at 2.23 Å) [YF₆ octahedron, angles 71 to 109°]", "V": "6 F (2 at 1.89 and 4 at 2.00 Å) [VF₆ octahedron, angles 81 to 99°]", "F1": "1 Y at 2.12 Å and 2 Na at 2.25 Å", "F2": "1 V at 1.89 Å and 2 Na at 2.28 Å", "F3": "1 V at 2.00 Å, 1 Y at 2.23 Å and 1 Na at 2.28 Å"}, "shortest_distances_of_other_pairs_Å": {"Na–Na": 3.17, "Y–V": 3.34, "Na–V": 3.86, "Na–Y": 3.93}, "lowest_mixture_of_other_formulas": [{"formula": "NaVF4", "space_group": "P2_1/c", "share_of_atoms": 0.5, "formation_energy_eV_per_atom": -3.175}, {"formula": "NaYF4", "space_group": "P3", "share_of_atoms": 0.5, "formation_energy_eV_per_atom": -4.025, "structure_is_from": "the Materials Project"}], "energy_above_that_mixture_meV_per_atom": 73}, "notes_on_the_results": {"notes": ["Another state ties with parallel spins, which are shown by convention.", "The lowest orders that were compared lie within 1 meV per magnetic atom of each other, so in this method the crystal would order only below about 10 K, if at all, unless other pairs of spins couple more strongly.", "Through its 6 F, Na shares edges with 2 Na, and corners with 4 Y and 4 V. Through its 6 F, Y shares edges with 2 V, and corners with 8 Na. Through its 6 F, V shares edges with 2 Y, and corners with 8 Na.", "The magnetic order is undecided, since the lowest states are too close to rank with confidence.", "Occupations of the d shells' natural orbitals, out of 1 for each spin, with U = 1 eV on V: V, majority 0.99 × 2, 0.22, 0.17, 0.12 and minority 0.19, 0.15, 0.09, 0.08, 0.05.", "The electrons with a U may settle in several states, and this is the lowest that a search found in this cell.", "The band gap is indirect, from the zone-boundary point k = (0, 0, 0.5) to the zone-boundary point k = (0.5, 0.5, 0). Both edges of the gap belong to the majority spin. The least direct gap within one spin lies at the zone-boundary point k = (0, 0, 0.5). Here k is in the reciprocal axes of the conventional cell."]}, "run_times": {"relaxation_and_ground_state": ["The learned potential PET-OMat, first guess at the structure, which DFT may not use (12 atoms): 10 s on 4 vCPUs (Intel Xeon).", "r²SCAN+U single point, 11 runs: from 8 s (12 atoms, 32 k-points, spin-polarised, light settings) to 39 s (12 atoms, 216 k-points, spin-polarised) on 4 vCPUs (Intel Xeon), summing to 3.6 min.", "r²SCAN+U single point, 4 runs (spin-polarised): from 5 s (24 atoms, 32 k-points, light settings) to 12 s (12 atoms, 256 k-points) on 16 vCPUs, summing to 31 s.", "r²SCAN+U search for the lowest filling of the orbitals, 2 runs (12 atoms, 3×3×3 k-mesh, spin-polarised, light settings): 10 to 37 s each on 4 vCPUs (Intel Xeon).", "r²SCAN+U relaxation (12 atoms, 72 k-points, spin-polarised, 6 steps): 15 s on 16 vCPUs (Intel Xeon).", "r²SCAN+U single point with band energies, 2 runs (12 atoms, 256 k-points, spin-polarised): 6 s (bands at 79 k-points) and 7 s (bands at 36 k-points) on 16 vCPUs (AMD EPYC).", "Together these used 34 vCPU-minutes."]}}